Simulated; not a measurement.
{"formula": "RbK3Ag2Bi2", "space_group": "Pm", "property": "electric field gradients and quadrupole couplings", "method": {"name": "r²SCAN+rVV10", "program": "dft", "known_error": "In our tests on 74 crystals, 83 quadrupole couplings of various elements lay typically 10% from the measured ones, and within 25% four times in five, though small ones can be far off."}, "notes": ["The gradients are for atoms at rest. Vzz is the tensor's principal value of largest size. A coupling is the size of eQVzz/h, for the isotope's tabulated quadrupole moment Q (Stone, IAEA, INDC(NDS)-0833, 2021, and for Bi arXiv:2503.19488). A site's number counts its element's sites in the structure's order. The gradients are calculated with harder PAW data than usual, which can change the gradients at elements other than Bi by about a tenth.", "Spin–orbit coupling is left out, which can move the gradients at and beside Bi. In our tests it moved some heavy elements' by next to nothing, and Bi's in Bi₂Se₃ by over half.", "The remaining notes are on the crystal's structure and ground state.", "The gap in r²SCAN+rVV10 is typically 20 to 30% too narrow, by our tests.", "With spin–orbit coupling a gap in r²SCAN+rVV10 is usually too narrow, so it needn't be nearer the real one than the gap without."], "caution": "Some of these results are doubtful; see the notes after them.", "structure": {"cell": {"a": 6.645, "b": 6.338, "c": 6.973, "beta": 103.54}, "sites": [["Rb", "1a", 0, 0, 0], ["K", "1a", 0.3536, 0, 0.6623], ["K", "1b", 0.065, 0.5, 0.3446], ["K", "1b", 0.7132, 0.5, 0.6816], ["Ag", "2c", 0.5366, 0.2503, 0.1728], ["Bi", "1a", 0.7977, 0, 0.4505], ["Bi", "1b", 0.2713, 0.5, 0.8982]], "relaxed_in": "r²SCAN+rVV10", "starting_structure": "a calculated one from the Open Quantum Materials Database"}, "values": {"sites": {"Rb": {"Vzz_1e21_V_per_m2": -2.7, "asymmetry": 0.32, "isotope": "87Rb", "quadrupole_coupling_size_MHz": 8.72, "highest_NQR_line_MHz": 4.43}, "K1": {"Vzz_1e21_V_per_m2": 0.73, "asymmetry": 0.92, "isotope": "39K", "quadrupole_coupling_size_MHz": 1.06, "highest_NQR_line_MHz": 0.603}, "K2": {"Vzz_1e21_V_per_m2": -0.98, "asymmetry": 0.37, "isotope": "39K", "quadrupole_coupling_size_MHz": 1.43, "highest_NQR_line_MHz": 0.729}, "K3": {"Vzz_1e21_V_per_m2": -0.76, "asymmetry": 0.97, "isotope": "39K", "quadrupole_coupling_size_MHz": 1.11, "highest_NQR_line_MHz": 0.638}, "Ag": {"Vzz_1e21_V_per_m2": -17.8, "asymmetry": 0.16}, "Bi1": {"Vzz_1e21_V_per_m2": -26.5, "asymmetry": 0.66, "Vzz_axis": "at 85° to its shortest bond (to Ag)", "isotope": "209Bi", "quadrupole_coupling_size_MHz": 271, "highest_NQR_line_MHz": 43.5}, "Bi2": {"Vzz_1e21_V_per_m2": 23.8, "asymmetry": 0.73, "Vzz_axis": "at 35° to its shortest bond (to Ag)", "isotope": "209Bi", "quadrupole_coupling_size_MHz": 243, "highest_NQR_line_MHz": 38.6}}}, "ground_state": {"method": "r²SCAN+rVV10", "program": "dft", "energy_above_hull_meV_per_atom": 1, "magnetic_order": "none"}, "notes_on_the_results": {"notes": ["By Löwdin's projections, Bi1's p orbital along the axis of Vzz holds 1.62 electrons, and the two across it 1.44 each on average; Bi2's p orbital along the axis of Vzz holds 1.39 electrons, and the two across it 1.55 each on average. These counts move charge from anions to cations, so they compare only between sites with like neighbours, and to about 0.03 electron. In our tests an imbalance of under 0.2 electron followed the gradient poorly.", "Where the asymmetry is near 1, Vzz's sign and axis say little."]}, "run_times": {"this_property": ["r²SCAN+rVV10 single point with electric field gradients (8 atoms, 150 k-points, 800 eV cutoff): 3.1 min on 4 vCPUs (Intel Xeon).", "r²SCAN+rVV10 single point (8 atoms, 150 k-points): 93 s on 4 vCPUs (Intel Xeon).", "Together these used 19 vCPU-minutes."]}}